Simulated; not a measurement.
{"formula": "Tl3Cu2SnBr9", "space_group": "P-3m1", "property": "Bader charges", "method": {"name": "r²SCAN+rVV10, with Bader's analysis of the density", "program": "our DFT code", "known_error": "In our tests on over 100 crystals, our DFT code's and VASP's mean charges of an element differed by 0.01 e in the median, and by about 0.3 e at most, in perchlorates, where our DFT code's match a calculation with all the electrons."}, "notes": ["A Bader charge is not an oxidation state: in a salt it's usually smaller, and in an alloy it also counts how the atoms share the space.", "Our own script averages the atoms' charges, and gives any maximum of the density on a bond between two like atoms of a non-metal or metalloid to those atoms.", "Electrons between the atoms, as in an electride, count as an atom's unless the density has a maximum there.", "The values leave out spin–orbit coupling.", "The remaining notes are on the crystal's structure and ground state.", "r²SCAN binds monovalent Cu in halides too weakly against divalent Cu and the metal, by 0.3 to 0.5 eV for each Cu atom in our tests against measurement. So it makes the real CuCl, CuBr and CuI unstable, and halides with less Cu too stable.", "Without a U, r²SCAN+rVV10 can turn an insulating oxide or halide with moments into a metal.", "r²SCAN+rVV10 can give a metal moments that are too large, or that the real one lacks, and can choose the wrong order."], "caution": "The crystal's structure or ground state is in some doubt; see the notes after the results.", "values": {"mean_charges_e": {"Tl": 0.76, "Cu": 0.71, "Sn": 1.5, "Br": -0.58}, "mean_basin_volumes_Å3": {"Tl": 32.5, "Cu": 11.8, "Sn": 16.8, "Br": 32.0}}, "structure": {"cell": {"a": 7.36, "c": 9.086}, "sites": [["Tl", "1a", 0, 0, 0], ["Tl", "2d", "1/3", "2/3", 0.292], ["Cu", "2d", "1/3", "2/3", 0.848], ["Sn", "1b", 0, 0, 0.5], ["Br", "3e", 0.5, 0, 0], ["Br", "6i", 0.1714, 0.8286, 0.6736]], "relaxed_in": "r²SCAN+rVV10", "starting_structure": "a calculated one from the Alexandria database"}, "ground_state": {"method": "r²SCAN+rVV10", "program": "our DFT code", "energy_above_hull_meV_per_atom": 43, "magnetic_order": "ferromagnetic", "kind_of_order_is_decided_in_this_method": false}, "notes_on_the_results": {"notes": ["The remaining notes are on the crystal's structure and ground state.", "The magnetic order is undecided, since the lowest states are too close to rank with confidence.", "The ground state's Fermi level lies about 1.3 eV below a gap of about 0.8 eV, with 2 holes between them for every 15 atoms.", "Spin–orbit coupling takes the ground state's density of states at the Fermi level from 0.22 to 0.28 per eV per atom.", "The moments vanish in a run with spin–orbit coupling, so the magnetic order that is given may exist only without it."]}, "run_times": {"this_property": ["Our DFT code, r²SCAN+rVV10 single point with Bader charges (15 atoms, 288 k-points, spin-polarised): 46 s on 16 vCPUs (Intel Xeon)."]}}